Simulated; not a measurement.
{"formula": "Ta4AlC3", "space_group": "P6_3/mmc", "property": "pair of antisites", "of": {"defect": "Al and Ta on each other's sites", "charge": 0}, "method": {"name": "r²SCAN supercell, relaxed in a fixed cell", "program": "dft", "known_error": "It wasn't checked against measurement; in seven tests a larger cell changed it by up to 0.34 eV, and may change it by more where the two atoms aren't neighbours or leave their sites."}, "notes": ["Two nearby atoms of unlike elements, from among Al and Ta, were exchanged in a supercell of 112 atoms that repeats every 8.3 Å, and all atoms were relaxed in the fixed cell.", "An element's sites are numbered in the order in which the structure lists them.", "The values leave out spin–orbit coupling."], "caution": "The crystal's structure or ground state is in some doubt; see the notes after the results.", "structure": {"cell": {"a": 3.125, "c": 24.167}, "sites": [["Ta", "4e", 0, 0, 0.1574], ["Ta", "4f", "1/3", "2/3", 0.0553], ["Al", "2c", "1/3", "2/3", 0.25], ["C", "2a", 0, 0, 0], ["C", "4f", "1/3", "2/3", 0.6079]], "relaxed_in": "r²SCAN", "starting_structure": "a measured one from the Crystallography Open Database"}, "values": {"energy_to_exchange_two_nearby_atoms_eV": 2.54}, "ground_state": {"method": "r²SCAN", "program": "dft", "energy_above_hull_meV_per_atom": 4, "magnetic_order": "none"}, "notes_on_the_results": {"notes": ["The cheapest pair is Al–Ta2 (4.71 Å), whose exchange takes 2.54 eV.", "The mean distance to the atoms that were nearest to each site goes from 3.00 to 2.97 Å with Ta on Al's site (6 Ta and 6 Al, which end at 2.89 to 3.06 Å) and from 2.23 to 2.18 Å with Al on Ta2's site (6 C).", "A learned potential (PET-OMat) gave DFT its first guesses, and found no other low minimum by pushing the atoms around this pair, leaving aside any in which it goes back. Also relaxed: Al–Ta1 (2.87 Å), 0.16 eV higher.", "The remaining notes are on the crystal's structure and ground state.", "Learned potentials relaxed some other structures of this formula and put them higher, and DFT didn't calculate them, so one may still be lower."]}, "run_times": {"this_property": ["Choice of a supercell: 2 s on 16 vCPUs (AMD EPYC).", "The learned potential PET-OMat, relaxations of a supercell with an antisite pair (112 atoms, 2 defect positions): 25 s on 16 vCPUs (Intel Xeon).", "r²SCAN relaxation in a fixed cell, 3 runs (112 atoms, 32 k-points): from 85 s (4 steps) to 5.5 min (6 steps) on 16 vCPUs (AMD EPYC), summing to 8.9 min.", "r²SCAN single point, 7 runs: from 14 s (16 atoms, 224 k-points) to 6.1 min (112 atoms, 32 k-points, spin-polarised) on 16 vCPUs (AMD EPYC), summing to 22 min.", "Together these used 8.3 vCPU-hours.", "Its runs, timed or not, include those on the perfect crystal."]}}